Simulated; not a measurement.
{"formula": "FeNb4S8", "space_group": "C2/m", "property": "magnetic ground state among collinear orders", "method": {"name": "r²SCAN+rVV10", "program": "dft", "known_error": "On metals of V to Ni other than oxides and halides in our tests, it told rightly whether a magnet has a net moment or is an antiferromagnet in 82 of 96, made strong magnets' net moments 14% too large on average, and gave moments to 13 of 22 that have no magnetic order. Its competing phases and elements may have used any of our builds. Put on one zero, their energies agreed within 0.13 meV per atom in nine of ten, but about one magnetic run in fifty ended in another state."}, "notes": ["The moments are spins alone, and a site's is that within a sphere whose radius is about 0.4 of its atom's shortest bond.", "Plain r²SCAN's moments in the antiferromagnetic metals that we tested were about right where the measured ones are large, but 1 to 2 μB too high where those are about 2 μB or less. Plain r²SCAN also gives moments, small or large, to many metals that have no magnetic order.", "Without a U, r²SCAN+rVV10 can turn an insulating sulfide or selenide with moments into a metal, as r²SCAN did GaV₄S₈ in our tests, though most such metals had no gap in HSE06 either."], "caution": "Some of these results are doubtful; see the notes after them.", "values": {"magnetic_order": "antiferromagnetic", "kind_of_order_is_decided_in_this_method": true, "net_moment_μB_per_formula_unit": 0.0, "site_moments_μB": {"Fe": [3.07, -3.07]}, "list_of_orders_from_another_structure_or_filling": [{"order": "the ground state's order (spins opposed in all of the Fe–Fe pairs at 3.34 Å, all at 5.78 Å and half at 12.53 Å)", "energy_meV_per_magnetic_atom": -48}, {"order": "spins opposed in half of the Fe–Fe pairs at 3.34 Å, all at 5.78 Å and 1/4 at 12.53 Å", "energy_meV_per_magnetic_atom": -20}, {"order": "spins opposed in all of the Fe–Fe pairs at 3.34 Å, none at 5.78 Å and half at 12.53 Å", "energy_meV_per_magnetic_atom": -11.3}, {"order": "parallel spins", "energy_meV_per_magnetic_atom": 0}]}, "structure": {"cell": {"a": 24.831, "b": 3.342, "c": 5.783, "beta": 103.78}, "sites": [["Fe", "2a", 0, 0, 0], ["Nb", "4i", 0.1268, 0, 0.1324], ["Nb", "4i", 0.3745, 0, 0.3846], ["S", "4i", 0.0597, 0, 0.392], ["S", "4i", 0.1907, 0, 0.5247], ["S", "4i", 0.3107, 0, 0.981], ["S", "4i", 0.4387, 0, 0.1098]], "relaxed_in": "r²SCAN+rVV10", "starting_structure": "a calculated one from the Materials Project"}, "ground_state": {"method": "r²SCAN+rVV10", "program": "dft", "energy_above_hull_meV_per_atom": 29}, "notes_on_the_results": {"notes": ["By their coarse meshes of k-points, the list's energies can be several meV off.", "The crystal lies 29 meV per atom above another structure of this formula, one from the Materials Project in space group P6_3/mmc.", "Spins are opposed in all of the Fe–Fe pairs at 3.34 Å. The spins form alternating (1 1 −1) layers, 2.9 Å apart.", "This is the lowest state found from eight collinear starts. The list's distances and energies, per Fe, are from rougher runs with fewer k-points, on the structure to which parallel spins first relaxed. With the two compared states relaxed and with the full k-points, this state lies 16.9 meV per Fe below parallel spins. The list leaves out further states, from +0.1 up.", "Parallel spins gain 29 meV per Fe by a distortion that changes the crystal's symmetry, to which an opposed order led, and the comparison allows for that.", "In its magnetic order, a distortion shifts atoms by up to 0.01 Å, which is averaged out in the structure that is given.", "The list is from before parallel spins gained 29 meV per Fe, so its differences hold much of that gain, and aren't couplings of the spins."]}}